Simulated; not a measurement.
{"formula": "Cs2Yb2BiP", "space_group": "P4mm", "property": "refractive index and optical absorption", "method": {"name": "r²SCAN+rVV10 by independent particles, moved to HSE06's gap, without excitons, local fields, phonons or spin–orbit coupling", "program": "dft"}, "notes": ["The remaining notes are on the crystal's structure and ground state.", "r²SCAN binds trivalent Yb too weakly, by about 0.6 eV for each Yb atom beyond its usual error, and divalent YbCl₂ by 0.4, in our tests against measurement.", "r²SCAN puts ytterbium's filled 4f states too high, so the real gap may be much wider than r²SCAN's."], "caution": "Some of these results are doubtful; see the notes after them.", "structure": {"cell": {"a": 5.16, "c": 8.598}, "sites": [["Cs", "1a", 0, 0, 0], ["Cs", "1b", 0.5, 0.5, 0.2554], ["Yb", "2c", 0.5, 0, 0.6553], ["Bi", "1a", 0, 0, 0.4414], ["P", "1b", 0.5, 0.5, 0.8012]], "relaxed_in": "r²SCAN+rVV10", "starting_structure": "a calculated one from the Open Quantum Materials Database"}, "values": {"refractive_index_at_589_nm": null, "onset_of_direct_absorption_at_1_per_μm_eV": null}, "ground_state": {"method": "r²SCAN+rVV10", "program": "dft", "energy_above_hull_meV_per_atom": 111, "magnetic_order": "none"}, "notes_on_the_results": {"notes": ["The unshifted direct gap is under 0.15 eV. The dipoles grow as one over that gap, and a shift doesn't shrink them, so the absorption near the edge can be far too high. So none of the figures in these notes is given as a value.", "Optical spectrum by independent particles, in the DFT code with r²SCAN+rVV10, without excitons, local fields, phonons or spin–orbit coupling. Every transition is moved up by 1.44 eV, which makes the least direct gap 1.56 eV, as in HSE06. The band gap in HSE06 is 1.47 eV, and without phonons nothing is absorbed between the two.", "The transition across r²SCAN+rVV10's least direct gap, at Γ, is weak: its Kane energy 2|p|²/m is 0.02 eV, as a mean over polarisations (0.02 across c and 0.01 along c). That is summed over the 6 transitions within about 0.03 eV of the lowest. The first one at that point whose mean Kane energy is 1 eV or more lies 1.61 eV higher.", "Averaged over polarisations, absorption reaches 1 per μm (10⁴ cm⁻¹) at 1.56 eV, which is 0.09 eV above the band gap of 1.47 eV, and 10 per μm at 1.98 eV. At 589 nm (2.10 eV) it is 16 per μm.", "The polarisations' onsets lie close together: their spread, from where one reaches 1 per μm to where all do, is 0.01 eV.", "Up to 9 eV, the mean ε₂, smoothed by 0.1 eV, has peaks of 8.0 at 2.3 eV, 9.6 at 4.9 eV and 11 at 5.6 eV.", "With the ions held, the mean permittivity is 6.84 in the static limit, for a long-wave index of 2.61 and a birefringence of 0.024. At 589 nm the mean refractive index is 3.36 (3.35 across c and 3.38 along c), with a birefringence of 0.029. That photon's energy lies above the direct gap, so the index there is the real part of a complex one, and can change fast with the wavelength. The mean index doesn't rise from 656 nm to 486, where it is 3.35 and 2.01, so it has no Abbe number.", "Sunlight (AM1.5G) offers 30.0 mA/cm² above the band gap of 1.47 eV, of which a film 500 nm thick on a mirror, with no reflection at its front, absorbs 25.9 by direct transitions. With only the radiative loss of a perfect absorber with that gap, the film's efficiency would be 27.9%.", "The shift exceeds the gap that it corrects, so the strength of the absorption near the edge is uncertain. With Bi, spin–orbit coupling could lower the edge by anything from almost nothing to about 1.2 eV, and no value from this spectrum is corrected for that. If p, d or f levels of Bi form a band edge, spin–orbit coupling mixes them, which can brighten a weak or forbidden transition, though not one that parity forbids. r²SCAN+rVV10 misplaces the f levels of Yb, so the transitions from or to them are unreliable.", "The remaining notes are on the crystal's structure and ground state.", "Spin–orbit coupling takes the ground state's density of states at the Fermi level from 0.00 to 10.47 per eV per atom."], "on_the_method": {"known_error": "Our tests don't cover a spectrum that fails its checks."}}, "run_times": {"this_property": ["HSE06 single point with band energies (6 atoms, 64 k-points, bands at 1 k-point): 54 s on 16 vCPUs (Intel Xeon).", "r²SCAN+rVV10 single point with independent-particle optics (6 atoms, 294 k-points, 147-point k-mesh for the optics, 92 bands, k·p interpolation between the k-points): 78 s on 4 vCPUs (Intel Xeon).", "r²SCAN+rVV10 single point with independent-particle optics (6 atoms, 294 k-points, 1 k-point for the optics, 19 empty bands): 69 s on 4 vCPUs (Intel Xeon).", "Together these used 24 vCPU-minutes."]}}